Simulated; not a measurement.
{"formula": "ScNbIr2Bi2", "space_group": "Pmn2_1", "property": "band gap under pressure", "method": {"name": "r²SCAN, from cells of slightly less and more volume with the shape and atoms relaxed, at 0 K", "program": "dft", "known_error": "In our tests of r²SCAN on nine mostly stiff crystals without moments, the gap's dE/d ln V was on average 1.0 eV from the measured one and its dE/dP 7 meV per GPa, though a soft crystal's error per GPa can be many times that."}, "notes": ["The slopes leave out spin–orbit coupling, which can change them.", "The remaining notes are on the crystal's structure and ground state.", "Without spin–orbit coupling, the gap in r²SCAN of a compound of Pb, Bi or Po can be far wider than the real one, as it is in PbTe and Bi₂Te₃."], "caution": "Some of these results are doubtful; see the notes after them.", "values": {"gap_slope_with_pressure_meV_per_GPa": null, "gap_slope_with_log_volume_eV": null, "least_direct_gap_slope_with_log_volume_eV": -6.64, "hydrostatic_bulk_modulus_GPa": 141}, "structure": {"cell": {"a": 4.511, "b": 9.007, "c": 6.37}, "sites": [["Sc", "2a", 0, 0.1249, 0], ["Nb", "2a", 0, 0.6229, 0.023], ["Ir", "2a", 0, 0.3871, 0.2813], ["Ir", "2a", 0, 0.8603, 0.2437], ["Bi", "2a", 0, 0.1185, 0.4969], ["Bi", "2a", 0, 0.6327, 0.5292]], "relaxed_in": "r²SCAN", "starting_structure": "a calculated one from the Open Quantum Materials Database"}, "ground_state": {"method": "r²SCAN", "program": "dft", "energy_above_hull_meV_per_atom": 24, "band_gap_eV": 0.51, "band_gap_with_spin_orbit_eV": 0.48, "magnetic_order": "none"}, "notes_on_the_results": {"notes": ["With 2% less and more volume (steps of 0.02 in ln V), and the shape and atoms relaxed, the pressure changes by +2.97 and −2.69 GPa, which is a bulk modulus of 141 GPa. Each 1% of volume changes a by 0.32%, b by 0.34% and c by 0.33%.", "The r²SCAN gap changes by +80 meV when squeezed and by −129 meV when stretched. Those make no single slope, as the bottom of the conduction bands moves to another k-point when squeezed. The squeezed side alone gives a dE/d ln V of −3.98 eV and the stretched side −6.46, and neither counts as a result.", "The least direct gap changes by +136 meV when squeezed and by −129 meV when stretched, so its dE/d ln V is −6.64 eV and its dE/dP is 47.0 meV per GPa."]}, "run_times": {"this_property": ["r²SCAN relaxation in a fixed cell, 6 runs (12 atoms, 140 k-points): from 17 s (3 steps) to 34 s (5 steps) on 16 vCPUs (AMD EPYC), summing to 2.4 min.", "r²SCAN single point with band energies, 3 runs (12 atoms, 96 k-points): from 25 s (bands at 36 k-points) to 27 s (bands at 37 k-points) on 4 vCPUs (AMD EPYC), summing to 78 s.", "Together these used 43 vCPU-minutes."]}}